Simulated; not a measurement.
{"formula": "KCr2HfO8", "space_group": "C2/m", "property": "magnetic ground state among collinear orders", "method": {"name": "r²SCAN+U (U = 1 eV on Cr)", "program": "dft", "known_error": "On oxides and halides with a U in our tests, it told rightly whether a magnet has a net moment or is an antiferromagnet in 158 of 184, missed measured ordered moments by 0.3 μB on average, and gave an order to 10 of 11 that really have none. Its competing phases and elements may have used any of our builds. Put on one zero, their energies agreed within 0.13 meV per atom in nine of ten, but about one magnetic run in fifty ended in another state."}, "notes": ["The moments are spins alone, and a site's is that within a sphere whose radius is about 0.4 of its atom's shortest bond.", "A label such as O1 counts that element's sites, in the structure's order.", "The values with spin–orbit coupling rest on a further run, with no atom moved and the spins started along c. All the others leave it out."], "caution": "Some of these results are doubtful; see the notes after them.", "structure": {"cell": {"a": 9.087, "b": 5.645, "c": 7.741, "beta": 93.45}, "sites": [["K", "2a", 0, 0, 0], ["Cr", "4i", 0.3647, 0, 0.7233], ["Hf", "2c", 0, 0, 0.5], ["O", "4i", 0.2191, 0, 0.5797], ["O", "4i", 0.3142, 0, 0.9169], ["O", "8j", 0.0361, 0.2527, 0.3132]], "relaxed_in": "r²SCAN+U (U = 1 eV on Cr)", "starting_structure": "a calculated one from the Alexandria database"}, "values": {"magnetic_order": "ferromagnetic", "kind_of_order_is_decided_in_this_method": true, "net_moment_μB_per_formula_unit": 1.0, "magnetisation_T": 0.059, "site_moments_μB": {"Cr": 0.44, "O1": -0.03, "O2": -0.04}, "with_spin_orbit": {"sizes_of_spin_moments_μB": {"Cr": 0.43}, "net_spin_moment_μB_per_formula_unit": 1.0}, "without_it_on_the_same_k_points": {"sizes_of_spin_moments_μB": {"Cr": 0.44}, "net_spin_moment_μB_per_formula_unit": 1.0}, "list_of_orders": [{"order": "parallel spins", "energy_meV_per_magnetic_atom": 0}, {"order": "spins opposed in none of the Cr–Cr pairs at 4.37 Å, all at 4.79 Å and none at 4.84 Å", "energy_meV_per_magnetic_atom": 1.4}, {"order": "spins opposed in none of the Cr–Cr pairs at 4.37 Å, none at 4.79 Å and half at 4.84 Å", "energy_meV_per_magnetic_atom": 3.8}, {"order": "spins opposed in none of the Cr–Cr pairs at 4.37 Å, all at 4.79 Å and half at 4.84 Å", "energy_meV_per_magnetic_atom": 4.2}, {"order": "spins opposed in all of the Cr–Cr pairs at 4.37 Å, all at 4.79 Å and half at 4.84 Å", "energy_meV_per_magnetic_atom": 17.6}]}, "ground_state": {"method": "r²SCAN+U", "program": "dft", "energy_above_hull_meV_per_atom": 69}, "notes_on_the_results": {"notes": ["By their coarse meshes of k-points, the list's energies can be several meV off.", "This is the lowest state found from 21 collinear starts. The list's distances and energies, per Cr, are from rougher runs with fewer k-points, on the structure to which parallel spins first relaxed. With the full k-points, and relaxed only where that promised a gain, the best other state lies 17.1 meV per Cr higher. The list leaves out further states, from +17.5 up.", "Parallel spins gain 15.5 meV per Cr by a distortion that changes the crystal's symmetry, to which an opposed order led.", "A distortion to a lower symmetry shifts atoms by up to 0.08 Å, which is averaged out in the structure that is given.", "Another order, which lay 1.4 meV per Cr above parallel spins in the rougher runs, has no final run on this state's structure. So their lead may be smaller.", "The electrons with a U may settle in several states, and this is the lowest that a search found in this cell.", "In our tests on oxides of tetravalent or pentavalent Cr, so narrow a gap in r²SCAN with a U was typically a quarter of HSE06's. So it may be several times too narrow, though the only one that we could set against measurement was too wide."]}}